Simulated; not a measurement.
{"about": "The threshold displacement energy is the least kinetic energy that one atom of a crystal has to be given for a defect to be left behind. It decides which ions and electrons damage the crystal in plasma etching, ion implantation and electron microscopy, and it depends strongly on the direction of the kick.", "case": "Si, bonded to 3 N and 1 O, in Si2N2O (sinoite structure), kicked in one direction (random direction 4, along [−1 −0.34 0.94], 36° from pointing at a bonded neighbour)", "series": ["Displacing Si, bonded to 3 N and 1 O, in Si2N2O (sinoite structure), as the kick's direction (indexed in axes of about 8.9, 5.5 and 4.8 Å) changes", "Displacing an atom A, bonded to 3 X and 1 Z, in crystals A2X2Z of the sinoite structure, with the kick's direction fixed (random direction 4, along [−1 −0.34 0.94], 36° from pointing at a bonded neighbour), as the crystal changes"], "method": "Born–Oppenheimer molecular dynamics in r²SCAN, in VASP (plane waves to 400 eV, the PAW files Si_GW, N_GW_new, O_GW_new, the Γ point alone, no spin, and Gaussian smearing of 0.1 eV), in a cell of 200 atoms at the lattice constants of r²SCAN. One atom of the relaxed crystal is given the kick, and our own velocity Verlet integrator moves the atoms on VASP's forces. Friction on the half of the atoms that lie farthest from the kick stands in for the rest of the crystal. A trajectory ends once every atom is back on a site of its own element, though not necessarily its first one, or once the damage has stopped changing. What is left is then relaxed, and counts as damage if an atom is still out of place and the cell lies over 0.5 eV above the perfect one. The kick is raised in strides of 20%, or more while no atom gets far, and the first stride that leaves damage is halved. Where an atom first went over 1.8 bonds and came back, at under two thirds of the threshold, the kicks 9.5% on either side are tried too. In this direction the damage was watched three times as long as in others, since that of one kick had healed, or seemed to change, after the usual time.", "limits": "The nuclei are classical and start at rest, with no thermal or zero-point motion, which would blur the threshold. The electrons stay in their lowest state without spin, so excited states and doping play no part. The cell as a whole is neutral, though a vacancy and an interstitial in it can take opposite charges. Damage counts as lasting if it's still there at the end, however small the barrier to its healing, so much of it may not survive at room temperature. A stronger kick doesn't always leave more damage, and a narrow window of damage can be missed between the kicks that were tried, or below them.", "tests_of_the_method": "The cell's size, the friction and the rules for ending a trajectory were tested without DFT, on 180 thresholds in eight classical models of Si, diamond, SiC, GaN, CdTe, quartz and MgO, against longer runs in cells of about 4,000 atoms with no friction, and with the damage relaxed in both. Of the thresholds for any damage, 60% were the same and 86% within 20%, but 8% differed by over a factor of 1.5, and those for a vacancy and an interstitial did about as well. In the same models a search in steps of 9.5% found a lower window of damage in a tenth of the cases, a median 30% lower. The PAW files' errors at short range are from two free atoms' energy in r²SCAN, in VASP at 400 eV, less that with all electrons, in PySCF. Of 24 relaxed vacancy–interstitial pairs that were drawn at random (in Al2O3, AlN, GaAs, Ge, MgO, Si3N4, SiC, SiGe, SiO2), and run for 0.5 ps at about 250 K, 24 lasted. ", "lab_check": "In oxides this method missed its check against measurements. It sets r²SCAN's least threshold for a vacancy and an interstitial, over 10 to 16 directions, against one study's least threshold for each atom, as measured by irradiation with electrons: Al in Al2O3, 16.4 against 18 eV (−9%, Radiation Effects 74, 181 (1983)); O in Al2O3, 21.6 against 76 eV (−72%, Radiation Effects 74, 181 (1983)); O in MgO, 19.7 against 49 eV (−60%, J. Chem. Phys. 90, 807 (1989)). Other measurements for O in Al2O3 run from 40 to 90 eV. The median error is 60%, against a pass mark of 25%. Of the 3 pairs whose measured values differ by a factor of 1.5 or more, 3 are in the right order, against a mark of 80%, and the error in their log ratios is 81% of those ratios' size, against a mark of 50%. That is 3 of the 6 atoms that were planned, and the rest were left out for their cost and their little use in chips. Our damage may be among any element and has to last only a picosecond or less, whereas a measurement is put down to one element, and sees only defects that last far longer. The cause of the miss isn't known. These lowest pairs were each run for 0.5 ps at about 280 K and at 890 K. That of O in Al2O3 healed in one of its two runs, but the next lowest, at 23.7 eV, lasted, as did the other two.", "crystal_in_r²SCAN": {"name": "Si2N2O (sinoite structure)", "axes_in_which_directions_are_indexed_Å": {"a": [8.882, 0.0, 0.0], "b": [0.0, 5.493, 0.0], "c": [0.0, 0.0, 4.853]}, "volume_per_atom_Å³": 11.84, "masses_Da": {"Si": 28.08, "N": 14.01, "O": 16.0}, "shortest_distance_between_the_supercell's_images_Å": 14.3, "the_struck_atom's_bonds_Å": {"O": [1.63], "N": [1.72, 1.72, 1.73]}, "the_struck_atom's_Bader_charge": 3.12, "mean_Bader_charges": {"Si": 3.12, "N": -2.3, "O": -1.63}}, "direction": {"name": "random direction 4, along [−1 −0.34 0.94], 36° from pointing at a bonded neighbour", "unit_vector": [-0.874, -0.182, 0.451], "atoms_near_its_line": [{"element": "O", "ahead_Å": 1.32, "aside_Å": 0.96}, {"element": "Si", "ahead_Å": 2.74, "aside_Å": 1.53}, {"element": "N", "ahead_Å": 3.79, "aside_Å": 0.86}]}, "threshold_displacement_energy_in_r²SCAN": {"for_any_lasting_damage": {"eV": 34.2, "between_eV": [32.6, 35.7]}, "for_a_vacancy_and_an_interstitial": {"eV": 34.2, "between_eV": [32.6, 35.7]}, "about": "Each is the middle of the two kicks that it lies between. The second needs an empty site: one that is left over when as many sites as possible are each given an atom of their own, within 0.8 of their shortest bond, or 0.65 for an atom of another element that has a nearer site. In this open network, an atom with up to four neighbours also fills its first site while it keeps half of them, and has no bond to its own element. And a left-over site with up to four neighbours counts as empty only if the changes in all the atoms' coordination numbers, taken without sign and with 2 more for each bond between anions, add up to more than its own number of neighbours. Otherwise the network is taken to have only switched bonds. The second is usually sought up to three times the first, or 153 eV. The first also counts switched bonds and swapped atoms, if they cost over 0.5 eV. Either counts damage among any of the crystal's elements, and not only the struck one."}, "kicks_tried_in_r²SCAN": [{"kick_eV": 11.9, "outcome": "no damage: the crystal healed", "farthest_move_of_the_struck_atom_Å": 1.01, "most_kinetic_energy_of_another_atom_eV": 2.7, "fs": 64, "steps": 27, "drift_in_energy_as_percent_of_the_kick": 2.4}, {"kick_eV": 17.2, "outcome": "no damage: the crystal healed", "farthest_move_of_the_struck_atom_Å": 1.56, "most_kinetic_energy_of_another_atom_eV": 3.8, "fs": 103, "steps": 49, "drift_in_energy_as_percent_of_the_kick": 1.6}, {"kick_eV": 20.6, "outcome": "no damage: the crystal healed", "farthest_move_of_the_struck_atom_Å": 2.6, "most_kinetic_energy_of_another_atom_eV": 4.6, "fs": 240, "steps": 105, "drift_in_energy_as_percent_of_the_kick": 1.5}, {"kick_eV": 24.8, "outcome": "no damage: the crystal healed", "farthest_move_of_the_struck_atom_Å": 3.13, "most_kinetic_energy_of_another_atom_eV": 5.3, "fs": 219, "steps": 102, "drift_in_energy_as_percent_of_the_kick": 0.3}, {"kick_eV": 29.7, "outcome": "no damage: the crystal healed", "farthest_move_of_the_struck_atom_Å": 4.13, "most_kinetic_energy_of_another_atom_eV": 6.2, "fs": 295, "steps": 131, "drift_in_energy_as_percent_of_the_kick": 0.2}, {"kick_eV": 32.6, "outcome": "no damage: the crystal healed", "farthest_move_of_the_struck_atom_Å": 5.71, "most_kinetic_energy_of_another_atom_eV": 6.6, "fs": 625, "steps": 224, "drift_in_energy_as_percent_of_the_kick": -0.8}, {"kick_eV": 35.7, "outcome": "damage (empty sites: 1 Si; atoms between sites or sharing one: 1 Si)", "farthest_move_of_the_struck_atom_Å": 6.66, "most_kinetic_energy_of_another_atom_eV": 7.2, "stored_energy_eV": 15.98, "fs": 1080, "steps": 348, "drift_in_energy_as_percent_of_the_kick": -0.8}], "course_of_the_weakest_damaging_kick_in_r²SCAN": {"kick_eV": 35.7, "columns": ["fs", "the struck atom's distance from its site, Å", "its kinetic energy, eV", "the cell's potential energy, eV"], "rows": [[3.59, 0.54, 28.13, 6.92], [5.07, 0.74, 22.78, 9.97], [7.51, 1.02, 18.32, 9.81], [11.33, 1.41, 15.42, 12.7], [16.68, 1.93, 13.16, 15.34], [24.96, 2.66, 10.73, 19.35], [36.96, 3.55, 7.28, 23.43], [54.33, 4.31, 3.3, 24.62], [83.64, 5.14, 2.03, 26.65], [122.66, 6.21, 1.07, 24.67], [184.16, 6.42, 0.37, 23.43], [276.03, 6.63, 0.03, 22.39], [412.87, 6.29, 0.12, 20.01], [619.88, 5.11, 0.03, 18.07], [928.64, 5.18, 0.03, 16.72]], "highest_potential_energy": {"eV": 27.43, "as_percent_of_the_kick": 77, "fs": 73.2, "the_struck_atom's_distance_from_its_site_Å": 4.84}, "most_kinetic_energy_of_another_atom": {"element": "O", "eV": 7.16, "fs": 8.4}, "closest_approaches_Å": {"N–N": 2.45, "N–O": 2.0, "N–Si": 1.52, "O–O": 2.83, "O–Si": 1.23, "Si–Si": 2.27}, "error_of_the_PAW_files_for_two_free_atoms_that_close_as_percent_of_the_kick": {"N–Si": 0.1, "O–Si": 0.1}}, "what_it_leaves_in_r²SCAN": {"kick_eV": 35.7, "the_struck_atom_ends": "between sites, 5.3 Å from its start", "empty_sites": [{"element": "Si", "from_the_struck_atom's_site_Å": 0.0}], "atoms_out_of_place": 1, "those_atoms": [{"atom": "the struck Si (number 0)", "moved_Å": 5.29, "nearest_site": "N", "from_that_site_Å": 2.09, "from_the_nearest_empty_site_or_its_periodic_image_Å": 5.29, "neighbours_Å": [["O", 1.9], ["N", 2.05], ["Si", 2.69], ["Si", 2.77]]}], "atoms_that_took_a_like_atom's_site": 0, "stored_energy_eV": 15.98, "stored_as_percent_of_the_kick": 45}, "energies_by_method": {"about": "Single points in VASP, without spin, on the r²SCAN structures from the kick of 35.7 eV, each less the perfect cell's energy in the same method. They show how far the methods agree on the energies behind the threshold, and aren't thresholds themselves.", "potential_energy_of_its_highest_frame": {"r²SCAN": {"eV": 27.43}, "PBEsol": {"eV": 25.02, "percent_over_r²SCAN": -8.8}, "RPBE": {"eV": 24.94, "percent_over_r²SCAN": -9.1}, "HSE06": {"eV": 28.57, "percent_over_r²SCAN": 4.1}, "with_other_settings": {"r²SCAN on four k-points": {"eV": 27.44, "percent_over_r²SCAN": 0.0}, "r²SCAN at 900 eV, with the PAW files Si_GW, N_h_GW, O_h_GW": {"eV": 27.47, "percent_over_r²SCAN": 0.1}}, "the_methods_agree_on_its_sign": true}, "energy_stored_in_the_relaxed_damage": {"r²SCAN": {"eV": 15.98}, "PBEsol": {"eV": 14.66, "percent_over_r²SCAN": -8.3}, "RPBE": {"eV": 14.52, "percent_over_r²SCAN": -9.1}, "HSE06": {"eV": 16.89, "percent_over_r²SCAN": 5.7}, "with_other_settings": {"r²SCAN on four k-points": {"eV": 15.98, "percent_over_r²SCAN": 0.0}, "r²SCAN at 900 eV, with the PAW files Si_GW, N_h_GW, O_h_GW": {"eV": 16.04, "percent_over_r²SCAN": 0.4}}, "the_methods_agree_on_its_sign": true}, "spin": "In r²SCAN, from parallel moments on the atoms around the damage, spin lowers its energy by 0.55 eV (3%), with a net moment of 2.0 μB."}, "projectiles_from_r²SCAN's_threshold_for_any_damage": {"about": "The least energy with which each could hand a free atom of this element 34.2 eV, in one head-on collision. These aren't a real ion's thresholds: it loses energy on its way in and pushes on several atoms at once, but in a compound can hand on more by way of another element's atom.", "ions_eV": {"H": 256.0, "He": 78.3, "B": 42.6, "F": 35.5, "Ar": 35.3, "As": 43.1, "Xe": 58.9}, "electron_keV": 331.0}, "structures": {"about": "Lengths are in Å, positions are Cartesian, and atoms are counted from 0.", "primitive_cell": {"symbols": ["Si", "Si", "Si", "Si", "N", "N", "N", "N", "O", "O"], "cell": [[4.4412, -2.7465, 0.0], [4.4412, 2.7465, 0.0], [0.0, 0.0, 4.8528]], "positions": [[1.5688, -0.8306, 0.0012], [7.3137, 0.8306, 2.4276], [7.3137, -0.8306, 0.0012], [1.5688, 0.8306, 2.4276], [1.9322, -0.6825, 1.6759], [6.9502, 0.6825, 4.1023], [6.9502, -0.6825, 1.6759], [1.9322, 0.6825, 4.1023], [4.4412, 1.5741, 4.5989], [4.4412, -1.5741, 2.1725]]}, "struck_atom_of_the_primitive_cell": 0, "supercell_in_primitive_vectors": [[2, 0, 2], [-2, -1, 1], [2, -2, -2]], "struck_atom_of_the_supercell": {"number": 0, "starts_at": [-7.313, -0.829, 4.854]}, "supercell_after_the_kick_of_35.7_eV": {"symbols": ["Si", "Si", "Si", "Si", "N", "N", "N", "N", "O", "O", "Si", "Si", "Si", "Si", "N", "N", "N", "N", "O", "O", "Si", "Si", "Si", "Si", "N", "N", "N", "N", "O", "O", "Si", "Si", "Si", "Si", "N", "N", "N", "N", "O", "O", "Si", "Si", "Si", "Si", "N", "N", "N", "N", "O", "O", "Si", "Si", "Si", "Si", "N", "N", "N", "N", "O", "O", "Si", "Si", "Si", "Si", "N", "N", "N", "N", "O", "O", "Si", "Si", "Si", "Si", "N", "N", "N", "N", "O", "O", "Si", "Si", "Si", "Si", "N", "N", "N", "N", "O", "O", "Si", "Si", "Si", "Si", "N", "N", "N", "N", "O", "O", "Si", "Si", "Si", "Si", "N", "N", "N", "N", "O", "O", "Si", "Si", "Si", "Si", "N", "N", "N", "N", "O", "O", "Si", "Si", "Si", "Si", "N", "N", "N", "N", "O", "O", "Si", "Si", "Si", "Si", "N", "N", "N", "N", "O", "O", "Si", "Si", "Si", "Si", "N", "N", "N", "N", "O", "O", "Si", "Si", "Si", "Si", "N", "N", "N", "N", "O", "O", "Si", "Si", "Si", "Si", "N", "N", "N", "N", "O", "O", "Si", "Si", "Si", "Si", "N", "N", "N", "N", "O", "O", "Si", "Si", "Si", "Si", "N", "N", "N", "N", "O", "O", "Si", "Si", "Si", "Si", "N", "N", "N", "N", "O", "O"], "cell": [[8.8825, -5.4931, 9.7056], [-13.3237, 2.7465, 4.8528], [0.0, -10.9861, -9.7056]], "positions": [[-8.63, -3.6, 9.17], [-1.59, 0.83, 7.27], [-1.62, -0.84, 4.85], [-7.34, 0.84, 7.27], [-7.07, -0.67, 6.67], [-1.93, 0.68, 8.96], [-1.98, -0.68, 6.53], [-6.94, 0.74, 8.99], [-4.42, 1.61, 9.47], [-4.48, -1.6, 7.11], [-7.32, -6.31, 0.02], [-1.51, -4.66, 2.43], [-1.54, -6.33, 0.01], [-7.3, -4.64, 2.43], [-6.94, -6.17, 1.69], [-1.85, -4.79, 4.11], [-1.89, -6.18, 1.69], [-6.95, -4.81, 4.11], [-4.39, -4.14, 4.68], [-4.42, -7.08, 2.14], [-2.87, -3.59, 0.02], [2.89, -1.89, 2.41], [3.03, -3.54, -0.08], [-2.88, -1.92, 2.41], [-2.46, -3.44, 1.68], [2.43, -2.06, 4.07], [2.62, -3.42, 1.63], [-2.56, -2.08, 4.1], [-0.05, -1.17, 4.6], [0.07, -4.33, 2.14], [-2.87, -3.6, 4.85], [2.86, -1.91, 7.28], [2.83, -3.53, 4.85], [-2.9, -1.92, 7.29], [-2.49, -3.42, 6.53], [2.51, -2.07, 8.96], [2.49, -3.43, 6.52], [-2.51, -2.06, 8.96], [0.0, -1.18, 9.44], [0.01, -4.35, 6.99], [-2.83, -3.57, 9.7], [2.86, -1.96, 12.14], [2.85, -3.59, 9.73], [-2.87, -1.91, 12.13], [-2.52, -3.42, 11.38], [2.55, -2.05, 13.84], [2.48, -3.46, 11.39], [-2.52, -2.04, 13.8], [0.0, -1.17, 14.29], [-0.03, -4.35, 11.72], [1.57, -0.82, -0.02], [7.32, 0.84, 2.45], [7.28, -0.87, 0.05], [1.56, 0.83, 2.42], [1.9, -0.68, 1.66], [6.96, 0.72, 4.13], [6.98, -0.67, 1.72], [1.92, 0.68, 4.1], [4.44, 1.59, 4.61], [4.43, -1.42, 2.27], [-2.92, -9.09, -4.85], [2.88, -7.42, -2.44], [2.86, -9.08, -4.85], [-2.88, -7.41, -2.41], [-2.54, -8.92, -3.18], [2.53, -7.56, -0.76], [2.49, -8.93, -3.18], [-2.47, -7.56, -0.75], [0.03, -6.65, -0.25], [-0.02, -9.81, -2.68], [-2.85, -9.06, 0.01], [2.8, -7.44, 2.42], [2.89, -9.09, -0.04], [-2.85, -7.4, 2.42], [-2.47, -8.92, 1.68], [2.47, -7.57, 4.1], [2.57, -8.94, 1.67], [-2.52, -7.55, 4.11], [0.0, -6.69, 4.6], [0.04, -9.78, 2.18], [-2.87, -9.07, 4.85], [2.87, -7.42, 7.3], [2.84, -9.09, 4.88], [-2.88, -7.41, 7.28], [-2.52, -8.92, 6.53], [2.51, -7.55, 8.96], [2.49, -8.92, 6.54], [-2.51, -7.56, 8.95], [0.01, -6.68, 9.47], [-0.01, -9.79, 7.04], [1.57, -6.32, -4.85], [7.36, -4.65, -2.38], [7.31, -6.31, -4.83], [1.59, -4.66, -2.42], [1.93, -6.18, -3.18], [7.31, -4.83, -0.74], [6.94, -6.17, -3.18], [1.97, -4.79, -0.75], [4.49, -3.82, -0.64], [4.44, -7.09, -2.7], [1.61, -6.3, -0.03], [7.24, -4.62, 2.33], [7.4, -6.31, -0.05], [1.65, -4.62, 2.38], [2.0, -6.17, 1.65], [6.8, -4.89, 4.08], [6.99, -6.21, 1.65], [1.99, -4.83, 4.07], [4.42, -3.76, 4.59], [4.49, -7.0, 2.54], [1.54, -6.3, 4.86], [7.31, -4.65, 7.29], [7.4, -6.3, 4.89], [1.57, -4.67, 7.29], [1.97, -6.17, 6.52], [6.93, -4.81, 8.95], [6.97, -6.19, 6.54], [1.92, -4.82, 8.96], [4.42, -3.93, 9.43], [4.46, -7.12, 7.03], [1.57, -6.32, 9.75], [7.31, -4.67, 12.14], [7.32, -6.32, 9.71], [1.49, -4.71, 12.19], [1.96, -6.18, 11.41], [6.92, -4.81, 13.81], [6.99, -6.19, 11.39], [1.67, -4.55, 13.85], [4.4, -3.97, 14.3], [4.48, -7.08, 11.7], [6.02, -3.51, 4.84], [11.79, -1.91, 7.28], [11.76, -3.57, 4.85], [6.0, -1.91, 7.28], [6.37, -3.43, 6.52], [11.42, -2.05, 8.96], [11.41, -3.42, 6.53], [6.36, -2.07, 8.95], [8.89, -1.2, 9.44], [8.88, -4.31, 7.01], [1.52, -11.81, -4.86], [7.34, -10.15, -2.43], [7.33, -11.79, -4.84], [1.55, -10.16, -2.43], [1.91, -11.68, -3.18], [6.99, -10.31, -0.75], [6.96, -11.67, -3.16], [1.92, -10.31, -0.75], [4.45, -9.44, -0.29], [4.43, -12.55, -2.68], [1.57, -11.83, 0.0], [7.31, -10.2, 2.41], [7.32, -11.84, -0.01], [1.6, -10.19, 2.42], [1.94, -11.69, 1.68], [6.93, -10.32, 4.09], [6.95, -11.7, 1.67], [1.95, -10.32, 4.1], [4.44, -9.31, 4.62], [4.43, -12.56, 2.18], [1.57, -11.84, 4.87], [7.34, -10.18, 7.3], [7.31, -11.85, 4.86], [1.55, -10.16, 7.3], [1.92, -11.66, 6.54], [6.95, -10.31, 8.96], [6.95, -11.68, 6.53], [1.93, -10.29, 8.97], [4.45, -9.4, 9.46], [4.45, -12.51, 7.06], [6.02, -9.08, -0.05], [11.76, -7.41, 2.42], [11.75, -9.06, 0.0], [6.16, -7.45, 2.36], [6.34, -8.97, 1.66], [11.41, -7.56, 4.09], [11.38, -8.92, 1.67], [6.35, -7.53, 4.13], [8.91, -6.68, 4.56], [8.86, -9.81, 2.19], [6.02, -9.13, 4.89], [11.76, -7.41, 7.27], [11.76, -9.07, 4.86], [6.04, -7.43, 7.31], [6.41, -8.93, 6.53], [11.38, -7.52, 8.93], [11.35, -8.91, 6.5], [6.39, -7.57, 8.97], [8.88, -6.65, 9.41], [8.89, -9.83, 7.05], [5.98, -14.57, 0.0], [11.74, -12.9, 2.43], [11.76, -14.56, 0.0], [5.99, -12.93, 2.43], [6.35, -14.43, 1.67], [11.38, -13.05, 4.1], [11.39, -14.41, 1.67], [6.35, -13.06, 4.11], [8.87, -12.16, 4.58], [8.87, -15.27, 2.19]]}}, "run_times": ["r²SCAN relaxation of the crystal's own cell in VASP (10 atoms): 422 s on 16 vCPUs (Intel Xeon).", "r²SCAN relaxation in VASP (200 atoms): 617 s on 32 vCPUs (Intel Xeon).", "a leg of a r²SCAN trajectory in VASP, 27 runs (200 atoms): 524 to 3,783 s each on 32 vCPUs (AMD EPYC, Intel Xeon).", "r²SCAN relaxation after a trajectory, in VASP (200 atoms): 835 s on 32 vCPUs (AMD EPYC).", "single points in VASP (r²SCAN, PBEsol, RPBE), 3 runs (200 atoms): 349 to 586 s each on 32 vCPUs (AMD EPYC, Intel Xeon).", "single point in VASP (r²SCAN), 7 runs (200 atoms): 298 to 2,168 s each on 32 vCPUs (AMD EPYC, Intel Xeon).", "single points in VASP (r²SCAN, HSE06), 3 runs (200 atoms): 1,570 to 2,822 s each on 32 vCPUs (AMD EPYC, Intel Xeon).", "r²SCAN single point in VASP, with Bader's charges by critic2 (200 atoms): 233 s on 32 vCPUs (AMD EPYC)."]}